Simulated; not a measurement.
{"formula": "YbSi", "space_group": "Cmcm", "property": "orbital make-up of the electronic states", "method": {"name": "r²SCAN, with Löwdin's projections of the states", "program": "our DFT code", "known_error": "In our tests on 61 crystals, our DFT code and VASP agreed within 0.05 eV on a centre and 1 point on a share nine times in ten, but another choice of orbitals often changes a share by 10 to 60% of itself, and typically moves a centre by 0.1 eV, or by 0.3 for an early metal's d and 0.7 for a metal's p."}, "notes": ["Our DFT code projects the states on free atoms' orbitals, made orthogonal by Löwdin's method, and our own script averages over energy, so counts and shares are approximate.", "A shell's centre is the mean energy of the middle 80% of its filled states, over all its element's atoms, and its marks are the means around their 10% and 90% points. Its count includes its share of the bonds, so a formally empty shell has one too.", "Energies are from the Fermi level, and states are counted down to −12 eV, or −17 for Yb 5d and Si 3p. A shell may have gaps between its marks, so its centre is a mean and needn't be a level. Weight in a distant band can pull a mark far out, and the centre too.", "Densities of states are of both spins, and are converged to about 5%, except beside narrow peaks and in dips. Those at the Fermi level are averaged over about 0.1 eV, so beside a steep edge they take in its tail.", "The rest of the states lies in shells that aren't named, such as most elements' outer s, or in no orbital, as between the atoms. Most metals' empty p shells aren't projected on, so their neighbours' counts and shares take in part of that weight.", "The d shell of Yb is wide enough to take in part of the neighbours' states, so its weight in the filled states and at the Fermi level can be too high.", "These states are calculated without spin–orbit coupling, which would split Yb 4f.", "The remaining notes are on the crystal's structure and ground state.", "r²SCAN binds trivalent Yb too weakly, by about 0.6 eV for each Yb atom beyond its usual error, and divalent YbCl₂ by 0.4, in our tests against measurement. It also puts Yb's filled 4f levels too high, which narrows the gap of a compound of divalent Yb or closes it."], "caution": "The crystal's structure or ground state is in some doubt; see the notes after the results.", "structure": {"cell": {"a": 4.34, "b": 10.483, "c": 3.829}, "sites": [["Yb", "4c", 0, 0.1401, 0.25], ["Si", "4c", 0, 0.4281, 0.25]], "relaxed_in": "r²SCAN", "starting_structure": "a calculated one from the Materials Project"}, "values": {"filled_shells": {"Yb 5d": {"electrons_per_atom": 1.8, "centre_eV": -3.09, "lower_mark_eV": -8.8, "upper_mark_eV": -0.3}, "Yb 4f": {"electrons_per_atom": 13.7, "centre_eV": -0.31, "lower_mark_eV": -0.4, "upper_mark_eV": -0.2}, "Si 3p": {"electrons_per_atom": 2.8, "centre_eV": -2.92, "lower_mark_eV": -6.4, "upper_mark_eV": -1.1}}, "states_at_the_fermi_level_per_eV_per_atom": 0.99, "mean_states_per_eV_per_atom_in_ranges_from_the_fermi_level": {"−1.5 to 0 eV": 4.88, "−0.3 to 0 eV": 10.78, "0 to 0.3 eV": 0.66, "0 to 1.5 eV": 0.53}, "shares_at_the_fermi_level_percent": {"Yb 4f": 57, "Yb 5d": 30, "Si 3p": 10, "the rest": 4}, "states_at_the_fermi_level_per_eV_per_atom_of_its_element": {"Yb 5d": 0.59, "Yb 4f": 1.13, "Si 3p": 0.2}}, "ground_state": {"method": "r²SCAN", "program": "our DFT code", "energy_above_hull_meV_per_atom": 0, "magnetic_order": "none"}, "notes_on_the_results": {"notes": ["Within 1.5 eV of the Fermi level the density of states, per eV and atom and averaged over about 0.1 eV, is highest (27.90) at −0.30 eV. It stays above half of that from −0.42 to −0.18 eV. Within 1.5 eV of the Fermi level it is lowest (0.26) at −0.95 eV.", "The remaining notes are on the crystal's structure and ground state.", "Only estimates put some other structures of this formula higher, so one may still be lower. They rest partly on a stored DFT result in our DFT code's r²SCAN+rVV10, shifted by a fit to the scale of our DFT code's r²SCAN, and partly on a structure that a learned potential relaxed, and DFT didn't.", "Spin–orbit coupling takes the ground state's density of states at the Fermi level from 0.99 to 3.58 per eV per atom. So large a change may come from a sharp peak, and is then unreliable."]}, "run_times": {"this_property": ["Our DFT code, r²SCAN single point with density of states (4 atoms, 9×9×9 k-mesh, 4,352-point k-mesh for the density of states): 12 s on 16 vCPUs (AMD EPYC)."]}}